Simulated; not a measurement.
{"formula": "SrCaSi4", "space_group": "P-3m1", "property": "orbital make-up of the electronic states", "method": {"name": "r²SCAN, with Löwdin's projections of the states", "program": "our DFT code", "known_error": "In our tests on 61 crystals, our DFT code and VASP agreed within 0.05 eV on a centre and 1 point on a share nine times in ten, but another choice of orbitals often changes a share by 10 to 60% of itself, and typically moves a centre by 0.1 eV, or by 0.3 for an early metal's d and 0.7 for a metal's p."}, "notes": ["Our DFT code projects the states on free atoms' orbitals, made orthogonal by Löwdin's method, and our own script averages over energy, so counts and shares are approximate.", "A shell's centre is the mean energy of the middle 80% of its filled states, over all its element's atoms, and its marks are the means around their 10% and 90% points. Its count includes its share of the bonds, so a formally empty shell has one too.", "Energies are from the Fermi level, and states are counted down to −17 eV. A shell may have gaps between its marks, so its centre is a mean and needn't be a level. Weight in a distant band can pull a mark far out, and the centre too.", "Densities of states are of both spins, and are converged to about 5%, except beside narrow peaks and in dips. Those at the Fermi level are averaged over about 0.1 eV, so beside a steep edge they take in its tail.", "The rest of the states lies in shells that aren't named, such as most elements' outer s, or in no orbital, as between the atoms. Most metals' empty p shells aren't projected on, so their neighbours' counts and shares take in part of that weight.", "The empty d shells of Sr and Ca are projected on for the shares, and not for the counts.", "The d shells of Sr and Ca are wide enough to take in part of the neighbours' states, so their weight at the Fermi level can be too high."], "caution": "The crystal's structure or ground state is in some doubt; see the notes after the results.", "values": {"filled_shells": {"Si 3p": {"electrons_per_atom": 3.2, "centre_eV": -3.77, "lower_mark_eV": -8.2, "upper_mark_eV": -1.3}}, "states_at_the_fermi_level_per_eV_per_atom": 0.17, "mean_states_per_eV_per_atom_in_ranges_from_the_fermi_level": {"−1.5 to 0 eV": 0.27, "−0.3 to 0 eV": 0.16, "0 to 0.3 eV": 0.18, "0 to 1.5 eV": 0.38}, "shares_at_the_fermi_level_percent": {"Si 3p": 41, "Sr 4d": 18, "Ca 3d": 17, "the rest": 24}, "states_at_the_fermi_level_per_eV_per_atom_of_its_element": {"Sr 4d": 0.18, "Ca 3d": 0.17, "Si 3p": 0.1}}, "structure": {"cell": {"a": 3.929, "c": 10.074}, "sites": [["Sr", "1a", 0, 0, 0], ["Ca", "1b", 0, 0, 0.5], ["Si", "2d", "1/3", "2/3", 0.2183], ["Si", "2d", "1/3", "2/3", 0.7014]], "relaxed_in": "r²SCAN", "starting_structure": "a calculated one from the Materials Project"}, "ground_state": {"method": "r²SCAN", "program": "our DFT code", "energy_above_hull_meV_per_atom": 16, "magnetic_order": "none"}, "notes_on_the_results": {"notes": ["Within 1.5 eV of the Fermi level the density of states, per eV and atom and averaged over about 0.1 eV, is highest (0.79) at +1.30 eV. Within 1.5 eV of the Fermi level it is lowest (0.13) at −0.45 eV.", "The remaining notes are on the crystal's structure and ground state.", "Learned potentials relaxed some other structures of this formula and put them higher, and DFT didn't calculate them, so one may still be lower."]}, "run_times": {"this_property": ["Our DFT code, r²SCAN single point with density of states, 2 runs (6 atoms, 400 k-points, 2,527-point k-mesh for the density of states): 9 to 11 s each on 16 vCPUs (Intel Xeon).", "Of these, the runs added for the analysis of the shells (methods run: r²SCAN) used 2.9 vCPU-minutes.", "Of these, the runs added for the analysis of the Fermi level (methods run: r²SCAN) used 2.4 vCPU-minutes.", "A calculation may also rest on runs that weren't added for it."]}}